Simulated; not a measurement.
{"formula": "BaCdPoO", "space_group": "P6_3mc", "property": "orbital make-up of the electronic states", "method": {"name": "r²SCAN+rVV10, with Löwdin's projections of the states", "program": "our DFT code", "known_error": "In our tests on 61 crystals, our DFT code and VASP agreed within 0.05 eV on a centre and 1 point on a share nine times in ten, but another choice of orbitals often changes a share by 10 to 60% of itself, and typically moves a centre by 0.1 eV, or by 0.3 for an early metal's d and 0.7 for a metal's p."}, "notes": ["Our DFT code projects the states on free atoms' orbitals, made orthogonal by Löwdin's method, and our own script averages over energy, so counts and shares are approximate.", "A shell's centre is the mean energy of the middle 80% of its filled states, over all its element's atoms, and its marks are the means around their 10% and 90% points. Its count includes its share of the bonds, so a formally empty shell has one too.", "What a shell has below the lowest energy that is counted, as in the 2s bands of N, O and F, is left out, so its count can be short.", "In our tests against measurement (in arXiv:1505.05245 and arXiv:2007.11150), r²SCAN put the d states of Zn and Cd 1.6 to 3.2 eV too high.", "Energies are from the valence-band top, and states are counted down to −12 eV, or −17 for Ba 5p and Cd 4d. A shell may have gaps between its marks, so its centre is a mean and needn't be a level. Weight in a distant band can pull a mark far out, and the centre too.", "The shares of the highest filled and the lowest empty state are means over any states that are degenerate with them. Those within 0.3 eV can differ, since a flatter band nearby can outweigh that state.", "The empty d shell of Ba is projected on for the shares, and not for the counts.", "The d shell of Ba is wide enough to take in part of the neighbours' states, so its weight in the filled states can be too high.", "These states are calculated without spin–orbit coupling, which would split Ba 5p and Po 6p, and could mix or swap the make-up of the band edges.", "The remaining notes are on the crystal's structure and ground state.", "Nearly all the compounds of Po from which the hull is built are copies of like elements' compounds, so a missing competing phase is likelier than usual.", "The ground state's two gaps alone don't show whether spin–orbit coupling has inverted the bands.", "Without spin–orbit coupling, the gap in r²SCAN+rVV10 of a compound of Pb, Bi or Po can be far wider than the real one, as it is in PbTe and Bi₂Te₃.", "With spin–orbit coupling a gap in r²SCAN+rVV10 is usually too narrow, unless the bands are inverted, so it needn't be nearer the real one than the gap without."], "caution": "Some of these results are doubtful; see the notes after them.", "values": {"filled_shells": {"Ba 5p": {"electrons_per_atom": 5.9, "centre_eV": -12.19, "lower_mark_eV": -12.7, "upper_mark_eV": -11.8}, "Cd 4d": {"electrons_per_atom": 9.9, "centre_eV": -8.3, "lower_mark_eV": -8.4, "upper_mark_eV": -8.1}, "Po 6p": {"electrons_per_atom": 5.1, "centre_eV": -1.95, "lower_mark_eV": -4.1, "upper_mark_eV": -0.7}, "O 2p": {"electrons_per_atom": 5.3, "centre_eV": -2.02, "lower_mark_eV": -3.3, "upper_mark_eV": -1.2}}, "shares_within_0.3_eV_of_the_valence_band_top_percent": {"Po 6p": 89, "O 2p": 3, "Cd 4d": 3, "Ba 5d": 2, "the rest": 3}, "shares_within_0.3_eV_of_the_conduction_band_bottom_percent": {"Po 6p": 14, "O 2p": 4, "the rest": 81}, "shares_of_the_highest_filled_state_percent": {"Po 6p": 88, "O 2p": 5, "Cd 4d": 3, "Ba 5d": 2, "the rest": 2}, "shares_of_the_lowest_empty_state_percent": {"Po 6p": 10, "O 2p": 3, "the rest": 87}}, "structure": {"cell": {"a": 4.485, "c": 13.328}, "sites": [["Ba", "2b", "1/3", "2/3", 0], ["Cd", "2a", 0, 0, 0.1988], ["Po", "2b", "1/3", "2/3", 0.2942], ["O", "2a", 0, 0, 0.0395]], "relaxed_in": "r²SCAN+rVV10", "starting_structure": "a guess, made by putting other elements into another crystal's structure, with its cell estimated from like compounds, by learned potentials and a fit to DFT's volumes"}, "ground_state": {"method": "r²SCAN+rVV10", "program": "our DFT code", "energy_above_hull_meV_per_atom": 0, "magnetic_order": "none"}, "notes_on_the_results": {"notes": ["The highest energy at which Ba 5p holds most of the states is −11.72 eV, and the next band begins 3.20 eV above that.", "The rest of the states lies in shells that aren't named, such as most elements' outer s, or in no orbital, as between the atoms. At the conduction-band bottom it is so large that the named shells are a poor description. Most metals' empty p shells aren't projected on, so their neighbours' counts and shares take in part of that weight."]}, "run_times": {"this_property": ["Our DFT code, r²SCAN+rVV10 single point with density of states, 2 runs (8 atoms, 147 k-points, 980-point k-mesh for the density of states): 26 to 43 s each on 16 vCPUs (Intel Xeon).", "Of these, the runs added for the analysis of the shells (methods run: r²SCAN+rVV10) used 6.9 vCPU-minutes.", "Of these, the runs added for the analysis of the band edges (methods run: r²SCAN+rVV10) used 11 vCPU-minutes.", "A calculation may also rest on runs that weren't added for it."]}}